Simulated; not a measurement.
{"formula": "La8CoCu2", "space_group": "C2/m", "property": "Bader charges", "method": {"name": "r²SCAN, with Bader's analysis of the density", "program": "our DFT code", "known_error": "In our tests on over 100 crystals, our DFT code's and VASP's mean charges of an element differed by 0.01 e in the median, and by about 0.3 e at most, in perchlorates, where our DFT code's match a calculation with all the electrons."}, "notes": ["Sites are numbered by element in the order of the structure's list, and are given only where an element's atoms differ by 0.05 e or more.", "A Bader charge is not an oxidation state: in a salt it's usually smaller, and in an alloy it also counts how the atoms share the space.", "Our own script averages the atoms' charges, and gives any maximum of the density on a bond between two like atoms of a non-metal or metalloid to those atoms.", "Electrons between the atoms, as in an electride, count as an atom's unless the density has a maximum there.", "The remaining notes are on the crystal's structure and ground state.", "r²SCAN puts the magnetic metals Cr, Fe and Co too low in energy beside many of their compounds, so one that has been made can seem unstable, most of all where that element is among its competing phases.", "r²SCAN can give a metal moments that are too large, or that the real one lacks, and can choose the wrong order."], "values": {"mean_charges_e": {"La": 0.63, "Co": -1.76, "Cu": -1.66}, "charges_of_unlike_sites_e": {"La1": 0.43, "La2": 0.86, "La3": 0.58, "La4": 0.66}, "mean_basin_volumes_Å3": {"La": 29.5, "Co": 30.1, "Cu": 28.6}}, "structure": {"cell": {"a": 18.692, "b": 5.212, "c": 6.971, "beta": 107.68}, "sites": [["La", "4i", 0.0885, 0, 0.4594], ["La", "4i", 0.1709, 0, 0.9968], ["La", "4i", 0.3028, 0, 0.6575], ["La", "4i", 0.4727, 0, 0.1987], ["Co", "2a", 0, 0, 0], ["Cu", "4i", 0.3244, 0, 0.2622]], "relaxed_in": "r²SCAN", "starting_structure": "a guess, made by putting other elements into a known structure and scaling its cell"}, "ground_state": {"method": "r²SCAN", "program": "our DFT code", "energy_above_hull_meV_per_atom": 45, "magnetic_order": "antiferromagnetic"}, "run_times": {"this_property": ["Our DFT code, r²SCAN single point with Bader charges (22 atoms, 168 k-points, spin-polarised): 6.5 min on 16 vCPUs (AMD EPYC)."]}}